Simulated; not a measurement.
{"material": "amorphous Hf₀.₉In₀.₁O₁.₉₅ on Si", "family": "amorphous insulators on silicon, germanium and other cubic channels", "design": {"channel": "Si", "host": "Hf", "guest": "In", "share": 0.1, "nitrogen": 0}, "what": "one periodic stack of amorphous Hf₀.₉In₀.₁O₁.₉₅ and Si(001), with two interfaces", "formula": "Hf34In4O90Si88", "method": "A stack is periodic, with two abrupt interfaces on Si(001), and has no native oxide, interlayer, hydrogen or fixed charge. The insulator has just enough extra anions to take the electrons of the faces' cut bonds. The insulator was melted and quenched between the faces by the learned potential PET-MAD, with every mass set to 25 u, under restraints that keep the channel whole, its back bonds free of anions, the anions apart and the film unpolarised. Then r²SCAN relaxed it for up to about eight steps at one k-point, with the channel's inner planes held, and lined up the two sides by the potentials at their atoms. The insulator's edges are medians over 6 cells of the glass alone, which PET-MAD quenched and r²SCAN relaxed. They are from PBE0 with 1/ε∞ of exact exchange, in one snapshot of PET-MAD's zero-point and 300 K vibrations. The channel's edges are HSE06's at r²SCAN's lattice, with the valence edge raised as spin–orbit coupling raises r²SCAN's. The code is our DFT code, but for the channel's lattice and spin–orbit shift and the glass's ε∞, which are VASP's.", "check_against_measurements": {"summary": "This method failed its check, against internal photoemission from one group on 12 channels and photoemission from seven groups on silicon. Between channels, a change in the insulator's conduction edge over the channel's valence edge was 0.68 eV off (root mean square), where 0.5 was allowed and predicting no change gives 0.70. A change of insulator was 0.69 eV off for electrons, against 0.64, and 0.87 for holes, against 0.92. Without silica, both were about twice as far off as predicting no change. Against internal photoemission, the conduction edges of insulators other than silica lay 0.5 eV too low on silicon, on average, and 0.5 eV too high on germanium. Barriers for holes were 0.7 eV too high on average, and Al₂O₃'s and HfO₂'s on silicon 0.9 to 2.3 eV too high. Nine of the alloy channels weren't compared, SiGe among them. The channel's gap, which the barrier for electrons subtracts, is unchecked, as are the density, the permittivity and the bonds.", "properties": {}}, "caveats": ["The potential feels no long-range field, and it sets where the ions near the interface end up, and so the interface's dipole. Melting eight pairs again in r²SCAN moved their mean barriers by up to 0.7 eV, and the standard errors leave that out.", "A stack has a gap if r²SCAN gives it over 0.3 eV at its one k-point. The others are averaged in, and the mean is unsound if they are the majority.", "By our own rule, a cell is partly crystallised if its cations' strongest Bragg peak is over half a perfect crystal's. Glassy ones have 0.15 to 0.4 of it, and some lie between.", "The hybrid's gaps of these glasses can miss those of real films by about 2 eV either way. Silica's is 9.9 eV against a measured 8.9 (Afanas'ev and Stesmans, 2000)."], "against_photoemission": "This very pair wasn't compared. In the check's HfO₂ on Si, the insulator's conduction edge over the channel's valence edge is 0.65 eV below the median of 3 series of measurements (whose values span 0.1 eV), and the barrier for holes is 1.12 eV above the median of 6 series of measurements (whose values span 0.6 eV). In the check's Hf₀.₉Si₀.₁O₂ on Si, the insulator's conduction edge over the channel's valence edge is 0.25 eV below one group's measured value, and the barrier for holes is 0.63 eV above one group's measured value. This design may miss by another amount.", "this_stack": {"electron_barrier_ev": 0.907, "hole_barrier_ev": 3.676, "r2scan_gap_at_one_k_point_ev": 0.204}, "mean_of_all_stacks": {"electron_barrier_ev": 1.417, "hole_barrier_ev": 3.167, "percent_with_a_gap": 50.0}, "partly_crystallised": false, "strongest_bragg_peak_of_the_cations": 0.424, "mean_atom_of_the_channel_faces": {"bonds_to_insulator_anions": 2.188, "bonds_to_insulator_cations": 0.0, "bonds_along_the_face": 0.0, "share_with_under_four_bonds": 0.0}, "largest_force_left_ev_angstrom": 0.294, "quench_ps": 14.1, "structure_from_learned_potential": {"lattice_angstrom": [[10.88, 0.0, 0.0], [0.0, 10.88, 0.0], [0.0, 0.0, 30.195]], "sites_fractional": [["Si", 0.0301, 0.026, 0.4517], ["Si", 0.2367, 0.229, 0.4463], ["Si", 0.9795, 0.4526, 0.4498], ["Si", 0.2574, 0.7693, 0.448], ["Si", 0.4783, 0.9517, 0.476], ["Si", 0.7611, 0.2574, 0.4545], ["Si", 0.5229, 0.5178, 0.4695], ["Si", 0.7408, 0.7218, 0.4491], ["Si", 0.1229, 0.3644, 0.4014], ["Si", 0.3812, 0.1171, 0.405], ["Si", 0.1261, 0.8818, 0.4025], ["Si", 0.3787, 0.616, 0.4111], ["Si", 0.6231, 0.3786, 0.4093], ["Si", 0.8722, 0.1204, 0.4083], ["Si", 0.6144, 0.8756, 0.4125], ["Si", 0.8765, 0.6091, 0.4052], ["Si", 0.9936, 0.2418, 0.3593], ["Si", 0.253, 0.0041, 0.3587], ["Si", 0.998, 0.7475, 0.3616], ["Si", 0.2512, 0.5005, 0.3618], ["Si", 0.5014, 0.2517, 0.3624], ["Si", 0.7442, 0.995, 0.3638], ["Si", 0.4968, 0.7476, 0.3635], ["Si", 0.7466, 0.4932, 0.3601], ["Si", 0.125, 0.125, 0.3153], ["Si", 0.375, 0.375, 0.3153], ["Si", 0.125, 0.625, 0.3153], ["Si", 0.375, 0.875, 0.3153], ["Si", 0.625, 0.125, 0.3153], ["Si", 0.875, 0.375, 0.3153], ["Si", 0.625, 0.625, 0.3153], ["Si", 0.875, 0.875, 0.3153], ["Si", 0.0, 0.0, 0.2702], ["Si", 0.25, 0.25, 0.2702], ["Si", 0.0, 0.5, 0.2702], ["Si", 0.25, 0.75, 0.2702], ["Si", 0.5, 0.0, 0.2702], ["Si", 0.75, 0.25, 0.2702], ["Si", 0.5, 0.5, 0.2702], ["Si", 0.75, 0.75, 0.2702], ["Si", 0.125, 0.375, 0.2252], ["Si", 0.375, 0.125, 0.2252], ["Si", 0.125, 0.875, 0.2252], ["Si", 0.375, 0.625, 0.2252], ["Si", 0.625, 0.375, 0.2252], ["Si", 0.875, 0.125, 0.2252], ["Si", 0.625, 0.875, 0.2252], ["Si", 0.875, 0.625, 0.2252], ["Si", 0.0, 0.25, 0.1802], ["Si", 0.25, 0.0, 0.1802], ["Si", 0.0, 0.75, 0.1802], ["Si", 0.25, 0.5, 0.1802], ["Si", 0.5, 0.25, 0.1802], ["Si", 0.75, 0.0, 0.1802], ["Si", 0.5, 0.75, 0.1802], ["Si", 0.75, 0.5, 0.1802], ["Si", 0.125, 0.125, 0.1351], ["Si", 0.375, 0.375, 0.1351], ["Si", 0.125, 0.625, 0.1351], ["Si", 0.375, 0.875, 0.1351], ["Si", 0.625, 0.125, 0.1351], ["Si", 0.875, 0.375, 0.1351], ["Si", 0.625, 0.625, 0.1351], ["Si", 0.875, 0.875, 0.1351], ["Si", 0.9955, 0.0052, 0.0909], ["Si", 0.2485, 0.2509, 0.0884], ["Si", 0.0041, 0.498, 0.0868], ["Si", 0.2491, 0.7498, 0.0894], ["Si", 0.5028, 0.9977, 0.0879], ["Si", 0.7507, 0.2533, 0.0884], ["Si", 0.506, 0.4963, 0.0905], ["Si", 0.7508, 0.7501, 0.0893], ["Si", 0.1319, 0.377, 0.038], ["Si", 0.3731, 0.1216, 0.0443], ["Si", 0.1132, 0.8741, 0.0487], ["Si", 0.3833, 0.6222, 0.0471], ["Si", 0.6308, 0.3777, 0.0416], ["Si", 0.8826, 0.1382, 0.0425], ["Si", 0.6295, 0.873, 0.0409], ["Si", 0.8793, 0.6293, 0.0438], ["Si", 0.0354, 0.2237, 0.9914], ["Si", 0.2278, 0.0037, 0.0021], ["Si", 0.9719, 0.7719, 0.9916], ["Si", 0.2885, 0.4847, 0.9966], ["Si", 0.4813, 0.2668, 0.0003], ["Si", 0.7756, 0.9943, 0.0005], ["Si", 0.5213, 0.7197, 0.9973], ["Si", 0.7412, 0.5237, 0.9954], ["Hf", 0.5793, 0.0236, 0.7421], ["O", 0.2129, 0.1158, 0.5853], ["Hf", 0.8292, 0.0078, 0.6578], ["O", 0.2649, 0.8971, 0.8087], ["O", 0.24, 0.5666, 0.5717], ["O", 0.9158, 0.1685, 0.5554], ["Hf", 0.925, 0.3013, 0.6066], ["Hf", 0.2649, 0.3511, 0.8063], ["O", 0.5492, 0.4127, 0.6316], ["O", 0.6292, 0.6207, 0.9851], ["O", 0.9173, 0.4076, 0.7761], ["O", 0.3962, 0.2177, 0.6543], ["O", 0.2572, 0.4382, 0.6501], ["O", 0.0119, 0.3209, 0.6633], ["O", 0.114, 0.9081, 0.7097], ["Hf", 0.0836, 0.8835, 0.8461], ["O", 0.215, 0.7616, 0.876], ["O", 0.1926, 0.1375, 0.6831], ["In", 0.273, 0.9604, 0.6656], ["O", 0.9979, 0.2488, 0.9397], ["O", 0.683, 0.1461, 0.7852], ["Hf", 0.5978, 0.1146, 0.9051], ["O", 0.9988, 0.9898, 0.7947], ["O", 0.9087, 0.1261, 0.7187], ["O", 0.4486, 0.7486, 0.9523], ["O", 0.5108, 0.9579, 0.8034], ["O", 0.1711, 0.2971, 0.8575], ["Hf", 0.5909, 0.232, 0.6559], ["In", 0.1311, 0.6937, 0.6042], ["Hf", 0.396, 0.5114, 0.6118], ["O", 0.8405, 0.7741, 0.4847], ["Hf", 0.3627, 0.0352, 0.8405], ["O", 0.9172, 0.2134, 0.8374], ["O", 0.534, 0.3837, 0.4975], ["O", 0.3516, 0.8694, 0.4713], ["Hf", 0.6212, 0.5123, 0.6853], ["O", 0.5524, 0.8828, 0.5165], ["O", 0.4613, 0.185, 0.8673], ["Hf", 0.0558, 0.0409, 0.5698], ["O", 0.5784, 0.8435, 0.7146], ["O", 0.8339, 0.4492, 0.5969], ["O", 0.6976, 0.5207, 0.8609], ["O", 0.0982, 0.3343, 0.5797], ["Hf", 0.225, 0.257, 0.629], ["In", 0.8919, 0.3195, 0.7171], ["O", 0.3331, 0.6805, 0.7467], ["O", 0.3944, 0.0195, 0.7233], ["O", 0.9363, 0.7755, 0.8694], ["O", 0.6171, 0.5935, 0.7444], ["O", 0.6594, 0.064, 0.6797], ["O", 0.6724, 0.3942, 0.7922], ["O", 0.8965, 0.6779, 0.7519], ["O", 0.5669, 0.1842, 0.5805], ["O", 0.7099, 0.1841, 0.4985], ["Hf", 0.0036, 0.7777, 0.5144], ["O", 0.7297, 0.637, 0.6643], ["O", 0.6782, 0.73, 0.8058], ["O", 0.9035, 0.9181, 0.9814], ["O", 0.9582, 0.0058, 0.8816], ["In", 0.4183, 0.7722, 0.6877], ["O", 0.639, 0.6269, 0.4747], ["O", 0.4431, 0.4216, 0.8173], ["Hf", 0.2654, 0.747, 0.939], ["O", 0.0835, 0.5665, 0.7273], ["Hf", 0.0226, 0.744, 0.7043], ["Hf", 0.5821, 0.8355, 0.8503], ["O", 0.4573, 0.6916, 0.837], ["O", 0.8595, 0.855, 0.6931], ["O", 0.8699, 0.3594, 0.4669], ["Hf", 0.071, 0.0693, 0.7393], ["O", 0.2859, 0.3002, 0.4923], ["O", 0.0983, 0.7464, 0.9658], ["O", 0.1377, 0.1146, 0.9833], ["O", 0.4524, 0.0892, 0.4964], ["O", 0.2759, 0.9244, 0.9609], ["O", 0.442, 0.5869, 0.5098], ["O", 0.5435, 0.1993, 0.9581], ["O", 0.4808, 0.9621, 0.8881], ["O", 0.685, 0.2477, 0.8657], ["O", 0.0646, 0.4784, 0.4934], ["O", 0.7004, 0.7625, 0.8961], ["O", 0.2048, 0.6936, 0.6679], ["Hf", 0.7319, 0.763, 0.7406], ["O", 0.4388, 0.5789, 0.6768], ["Hf", 0.8259, 0.6159, 0.8978], ["O", 0.932, 0.5152, 0.8523], ["O", 0.3832, 0.1853, 0.7933], ["Hf", 0.5528, 0.2611, 0.8134], ["Hf", 0.0561, 0.1767, 0.8825], ["O", 0.1539, 0.7247, 0.4843], ["Hf", 0.7346, 0.1135, 0.5618], ["O", 0.991, 0.0571, 0.63], ["Hf", 0.1927, 0.4243, 0.535], ["Hf", 0.8307, 0.6252, 0.6055], ["Hf", 0.5453, 0.7139, 0.5415], ["Hf", 0.8376, 0.8887, 0.9125], ["O", 0.9729, 0.6888, 0.6448], ["O", 0.77, 0.1989, 0.6227], ["O", 0.7193, 0.9815, 0.863], ["O", 0.7485, 0.9345, 0.7672], ["Hf", 0.2822, 0.7114, 0.81], ["O", 0.7053, 0.6827, 0.5656], ["O", 0.7187, 0.3548, 0.6902], ["O", 0.3105, 0.3841, 0.7383], ["O", 0.3483, 0.3461, 0.5741], ["O", 0.7249, 0.021, 0.9489], ["O", 0.0938, 0.8592, 0.5698], ["O", 0.1879, 0.0439, 0.8686], ["Hf", 0.344, 0.1974, 0.7235], ["Hf", 0.8226, 0.0508, 0.8134], ["O", 0.4539, 0.6808, 0.5966], ["O", 0.196, 0.5267, 0.8064], ["Hf", 0.0125, 0.5725, 0.792], ["O", 0.8015, 0.4923, 0.9471], ["O", 0.2607, 0.5636, 0.9529], ["Hf", 0.2575, 0.5403, 0.7085], ["O", 0.0024, 0.9699, 0.5022], ["O", 0.973, 0.6521, 0.5601], ["O", 0.5311, 0.2211, 0.7241], ["O", 0.7739, 0.963, 0.5952], ["O", 0.1312, 0.1326, 0.4651], ["Hf", 0.4601, 0.2472, 0.5295], ["O", 0.093, 0.7414, 0.7985], ["Hf", 0.5828, 0.5603, 0.8101], ["O", 0.1697, 0.2048, 0.7657], ["O", 0.3826, 0.3712, 0.9835], ["O", 0.8745, 0.7268, 0.9502], ["Hf", 0.8131, 0.3733, 0.8345]]}, "structure_after_r2scan": {"lattice_angstrom": [[10.88, 0.0, 0.0], [0.0, 10.88, 0.0], [0.0, 0.0, 30.195]], "sites_fractional": [["Si", 0.0266, 0.0275, 0.4518], ["Si", 0.2281, 0.2332, 0.4482], ["Si", 0.9767, 0.4557, 0.4511], ["Si", 0.2581, 0.7718, 0.4485], ["Si", 0.4806, 0.9528, 0.4771], ["Si", 0.7619, 0.26, 0.4546], ["Si", 0.5184, 0.5185, 0.4677], ["Si", 0.74, 0.7224, 0.4501], ["Si", 0.1202, 0.3686, 0.4016], ["Si", 0.3687, 0.1357, 0.4016], ["Si", 0.1234, 0.882, 0.4038], ["Si", 0.3766, 0.6179, 0.4123], ["Si", 0.6243, 0.3835, 0.4116], ["Si", 0.8713, 0.1224, 0.4089], ["Si", 0.614, 0.8778, 0.4126], ["Si", 0.8758, 0.6109, 0.4053], ["Si", 0.9939, 0.2419, 0.3597], ["Si", 0.2514, 0.0015, 0.3595], ["Si", 0.998, 0.7478, 0.3616], ["Si", 0.2523, 0.5021, 0.3621], ["Si", 0.507, 0.2571, 0.3626], ["Si", 0.7449, 0.9961, 0.3638], ["Si", 0.4963, 0.7475, 0.3641], ["Si", 0.7469, 0.4931, 0.3603], ["Si", 0.125, 0.125, 0.3153], ["Si", 0.375, 0.375, 0.3153], ["Si", 0.125, 0.625, 0.3153], ["Si", 0.375, 0.875, 0.3153], ["Si", 0.625, 0.125, 0.3153], ["Si", 0.875, 0.375, 0.3153], ["Si", 0.625, 0.625, 0.3153], ["Si", 0.875, 0.875, 0.3153], ["Si", 0.0, 0.0, 0.2702], ["Si", 0.25, 0.25, 0.2702], ["Si", 0.0, 0.5, 0.2702], ["Si", 0.25, 0.75, 0.2702], ["Si", 0.5, 0.0, 0.2702], ["Si", 0.75, 0.25, 0.2702], ["Si", 0.5, 0.5, 0.2702], ["Si", 0.75, 0.75, 0.2702], ["Si", 0.125, 0.375, 0.2252], ["Si", 0.375, 0.125, 0.2252], ["Si", 0.125, 0.875, 0.2252], ["Si", 0.375, 0.625, 0.2252], ["Si", 0.625, 0.375, 0.2252], ["Si", 0.875, 0.125, 0.2252], ["Si", 0.625, 0.875, 0.2252], ["Si", 0.875, 0.625, 0.2252], ["Si", 0.0, 0.25, 0.1802], ["Si", 0.25, 0.0, 0.1802], ["Si", 0.0, 0.75, 0.1802], ["Si", 0.25, 0.5, 0.1802], ["Si", 0.5, 0.25, 0.1802], ["Si", 0.75, 0.0, 0.1802], ["Si", 0.5, 0.75, 0.1802], ["Si", 0.75, 0.5, 0.1802], ["Si", 0.125, 0.125, 0.1351], ["Si", 0.375, 0.375, 0.1351], ["Si", 0.125, 0.625, 0.1351], ["Si", 0.375, 0.875, 0.1351], ["Si", 0.625, 0.125, 0.1351], ["Si", 0.875, 0.375, 0.1351], ["Si", 0.625, 0.625, 0.1351], ["Si", 0.875, 0.875, 0.1351], ["Si", 0.9957, 0.0048, 0.0912], ["Si", 0.248, 0.2505, 0.0888], ["Si", 0.0025, 0.4985, 0.087], ["Si", 0.2471, 0.7513, 0.0899], ["Si", 0.5023, 0.9981, 0.0885], ["Si", 0.7498, 0.2537, 0.0888], ["Si", 0.5054, 0.4968, 0.0907], ["Si", 0.7509, 0.7491, 0.089], ["Si", 0.1289, 0.3756, 0.0386], ["Si", 0.3718, 0.1202, 0.0448], ["Si", 0.1085, 0.8708, 0.0481], ["Si", 0.3798, 0.623, 0.0481], ["Si", 0.6285, 0.3761, 0.0418], ["Si", 0.8799, 0.1375, 0.0429], ["Si", 0.6257, 0.8711, 0.0412], ["Si", 0.8769, 0.6268, 0.0428], ["Si", 0.0335, 0.2207, 0.9929], ["Si", 0.2259, 0.0022, 0.0045], ["Si", 0.969, 0.7721, 0.9935], ["Si", 0.2852, 0.484, 0.9989], ["Si", 0.4774, 0.267, 0.002], ["Si", 0.7712, 0.9932, 0.002], ["Si", 0.5177, 0.7178, 0.9982], ["Si", 0.7372, 0.522, 0.9964], ["Hf", 0.5782, 0.0222, 0.7424], ["O", 0.2094, 0.1209, 0.5882], ["Hf", 0.825, 0.0086, 0.657], ["O", 0.2617, 0.8925, 0.8097], ["O", 0.2351, 0.5746, 0.5747], ["O", 0.9102, 0.1725, 0.5545], ["Hf", 0.9175, 0.3075, 0.6036], ["Hf", 0.2617, 0.3461, 0.8054], ["O", 0.5427, 0.4113, 0.6323], ["O", 0.6252, 0.6187, 0.9859], ["O", 0.9153, 0.4045, 0.7742], ["O", 0.3847, 0.2096, 0.653], ["O", 0.2499, 0.4456, 0.6516], ["O", 0.0111, 0.3187, 0.6599], ["O", 0.1105, 0.9024, 0.7138], ["Hf", 0.0765, 0.8825, 0.8464], ["O", 0.2099, 0.7607, 0.8771], ["O", 0.1839, 0.1406, 0.6826], ["In", 0.2927, 0.9993, 0.6405], ["O", 0.9971, 0.2452, 0.9404], ["O", 0.6781, 0.1452, 0.7861], ["Hf", 0.5921, 0.1146, 0.9065], ["O", 0.992, 0.9902, 0.7945], ["O", 0.905, 0.125, 0.7146], ["O", 0.4449, 0.7461, 0.953], ["O", 0.5063, 0.9567, 0.8038], ["O", 0.164, 0.2947, 0.8559], ["Hf", 0.5847, 0.2324, 0.6551], ["In", 0.1374, 0.711, 0.6064], ["Hf", 0.3938, 0.5175, 0.6134], ["O", 0.8389, 0.775, 0.4858], ["Hf", 0.3578, 0.0334, 0.8406], ["O", 0.9101, 0.2125, 0.8379], ["O", 0.5299, 0.3849, 0.4983], ["O", 0.3527, 0.8737, 0.4709], ["Hf", 0.6168, 0.518, 0.6844], ["O", 0.552, 0.8871, 0.5186], ["O", 0.4557, 0.1829, 0.8681], ["Hf", 0.0516, 0.0472, 0.5677], ["O", 0.5673, 0.8401, 0.7152], ["O", 0.8304, 0.4582, 0.598], ["O", 0.6934, 0.5217, 0.8605], ["O", 0.0941, 0.3399, 0.5782], ["Hf", 0.2057, 0.2731, 0.6322], ["In", 0.8859, 0.3174, 0.7148], ["O", 0.3327, 0.6845, 0.7503], ["O", 0.3898, 0.0066, 0.7228], ["O", 0.9318, 0.7761, 0.8704], ["O", 0.6183, 0.5884, 0.7449], ["O", 0.6555, 0.0632, 0.6788], ["O", 0.6686, 0.3927, 0.7928], ["O", 0.8906, 0.6788, 0.7528], ["O", 0.5602, 0.1836, 0.5803], ["O", 0.708, 0.1865, 0.4983], ["Hf", 0.0053, 0.7797, 0.5138], ["O", 0.7321, 0.6405, 0.6655], ["O", 0.6681, 0.7317, 0.8054], ["O", 0.8976, 0.9172, 0.9827], ["O", 0.9497, 0.0061, 0.881], ["In", 0.3812, 0.8089, 0.6989], ["O", 0.6363, 0.6307, 0.4757], ["O", 0.4383, 0.4193, 0.8172], ["Hf", 0.2594, 0.7468, 0.9408], ["O", 0.0849, 0.5724, 0.7263], ["Hf", 0.0165, 0.748, 0.7065], ["Hf", 0.5747, 0.8339, 0.8518], ["O", 0.4524, 0.6872, 0.8394], ["O", 0.8532, 0.8561, 0.6925], ["O", 0.8696, 0.3616, 0.4691], ["Hf", 0.0664, 0.0644, 0.7374], ["O", 0.281, 0.3023, 0.4937], ["O", 0.0879, 0.7517, 0.9621], ["O", 0.1355, 0.1118, 0.9849], ["O", 0.4503, 0.0929, 0.494], ["O", 0.2743, 0.9222, 0.9632], ["O", 0.4383, 0.5865, 0.5095], ["O", 0.5377, 0.1998, 0.9587], ["O", 0.4724, 0.96, 0.8885], ["O", 0.6796, 0.2493, 0.8671], ["O", 0.0619, 0.4855, 0.4945], ["O", 0.696, 0.7611, 0.8961], ["O", 0.2208, 0.708, 0.67], ["Hf", 0.7234, 0.7611, 0.7399], ["O", 0.4362, 0.5811, 0.6781], ["Hf", 0.8219, 0.6159, 0.8988], ["O", 0.9269, 0.5159, 0.8508], ["O", 0.3831, 0.1827, 0.7929], ["Hf", 0.5492, 0.2611, 0.8155], ["Hf", 0.0508, 0.1746, 0.8828], ["O", 0.1599, 0.7258, 0.4866], ["Hf", 0.7279, 0.1138, 0.561], ["O", 0.988, 0.0519, 0.6277], ["Hf", 0.1941, 0.4358, 0.5355], ["Hf", 0.8327, 0.6343, 0.6062], ["Hf", 0.547, 0.7127, 0.54], ["Hf", 0.8321, 0.8876, 0.9143], ["O", 0.9806, 0.692, 0.6457], ["O", 0.7659, 0.203, 0.6215], ["O", 0.712, 0.9802, 0.8638], ["O", 0.7435, 0.9336, 0.7669], ["Hf", 0.276, 0.7075, 0.8143], ["O", 0.7059, 0.6859, 0.5663], ["O", 0.7119, 0.3562, 0.6898], ["O", 0.3028, 0.3774, 0.7369], ["O", 0.3445, 0.3553, 0.5742], ["O", 0.7183, 0.0198, 0.9503], ["O", 0.0969, 0.8681, 0.5686], ["O", 0.1815, 0.0417, 0.8686], ["Hf", 0.337, 0.1873, 0.7231], ["Hf", 0.8174, 0.0481, 0.8148], ["O", 0.4581, 0.679, 0.595], ["O", 0.1934, 0.5228, 0.8049], ["Hf", 0.009, 0.5702, 0.7909], ["O", 0.7964, 0.4911, 0.9473], ["O", 0.2526, 0.5645, 0.9558], ["Hf", 0.2633, 0.5433, 0.7108], ["O", 0.995, 0.9716, 0.5022], ["O", 0.9739, 0.663, 0.5617], ["O", 0.524, 0.2137, 0.7221], ["O", 0.7688, 0.9647, 0.5946], ["O", 0.1287, 0.1324, 0.4676], ["Hf", 0.4536, 0.2511, 0.5293], ["O", 0.087, 0.7378, 0.8002], ["Hf", 0.5787, 0.56, 0.8105], ["O", 0.1702, 0.1936, 0.7662], ["O", 0.38, 0.372, 0.9846], ["O", 0.8657, 0.7273, 0.9509], ["Hf", 0.8095, 0.3733, 0.834]]}, "definitions": "The barrier for holes is the channel's valence edge less the insulator's, and that for electrons is the insulator's conduction edge less the channel's. By our own rule, the glass's valence edge passes over one filled level for every 20 anions, which in oxides usually puts it 0.2 to 0.7 eV under the highest, and with nitrogen can put it further. Its conduction edge passes over up to as many empty levels that are spread over fewer than ten atoms.", "run_times": ["r²SCAN and HSE06 on the channel's crystal in our DFT code (8 atoms): 26 s on 16 vCPUs (Intel Xeon).", "melt, quench and vibrations of the glass with PET-MAD, 6 runs (106 atoms): 1,585 to 1,782 s each on 4 vCPUs (AMD EPYC, Intel Xeon).", "r²SCAN relaxation of the glass in our DFT code, 6 runs (106 atoms): 212 to 595 s each on 16 vCPUs (AMD EPYC).", "levels of the glass in our DFT code, once with HSE06 and twice with dielectric-dependent PBE0, 6 runs (106 atoms): 540 to 1,050 s each on 16 vCPUs (AMD EPYC).", "melt and quench of the insulator on the channel with PET-MAD, 10 runs (216 atoms): 1,036 to 1,395 s each on 16 vCPUs (AMD EPYC).", "r²SCAN relaxation of the stack in our DFT code, 10 runs (216 atoms): 170 to 409 s each on 16 vCPUs (AMD EPYC, Intel Xeon)."]}